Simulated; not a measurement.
{"material": "amorphous Ta₇₆Ni₁₂Si₁₂", "nominal_atomic_percent": {"Ni": 12.0, "Si": 12.0, "Ta": 76.0}, "how_its_cells_were_made": "The learned potential PET-MAD-S 1.6 cooled 6 melts of about 100 atoms (starting temperature 3000 to 3400 K) at 33 to 38 K/ps, with its pressure corrected to DFT's, to 45% of their starting temperature, and then to 300 K in a few ps. VASP, in r²SCAN at one k-point, without spin, then relaxed each glass's atoms and volume at 0 K. So fast a quench leaves more disorder than a real glass has, and the composition may really crystallise or unmix.", "cell": "Number 6 of 6. One cell's values scatter about the glass's.", "atoms_in_the_cell": {"Ni": 12, "Si": 12, "Ta": 76}, "structure": {"method": "A learned potential's quench, relaxed in r²SCAN by VASP.", "cubic_cell_side_angstrom": 11.911, "positions_angstrom": {"Ni": [[10.42, 11.24, 4.44], [0.09, 1.75, 3.12], [10.04, 8.06, 1.02], [8.62, 10.96, 3.09], [8.56, 7.26, 6.01], [7.78, 7.58, 11.31], [3.58, 1.04, 5.5], [9.66, 8.83, 10.54], [5.25, 4.91, 9.93], [9.75, 3.35, 2.58], [9.51, 1.48, 4.1], [0.62, 11.01, 3.64]], "Si": [[8.78, 5.09, 5.66], [9.27, 3.04, 9.24], [4.72, 3.5, 8.23], [2.83, 5.03, 2.3], [11.83, 6.99, 1.95], [3.49, 8.54, 5.07], [1.46, 2.57, 11.19], [0.88, 0.01, 7.7], [10.0, 6.59, 10.24], [5.93, 0.19, 9.12], [9.15, 11.71, 11.05], [2.25, 9.7, 11.72]], "Ta": [[6.66, 0.21, 11.6], [4.03, 11.89, 0.66], [7.61, 7.57, 1.91], [4.13, 1.79, 10.21], [3.76, 5.83, 7.74], [6.82, 5.01, 7.45], [6.47, 10.24, 7.42], [7.73, 4.59, 1.71], [2.54, 7.43, 1.4], [2.65, 2.32, 7.33], [0.4, 4.78, 3.19], [5.88, 2.96, 0.32], [0.69, 1.29, 5.43], [11.15, 1.28, 10.58], [3.14, 7.24, 10.35], [4.33, 10.34, 10.12], [6.68, 5.96, 4.24], [10.67, 10.83, 8.87], [10.21, 0.4, 1.61], [2.82, 2.57, 1.54], [11.44, 10.38, 11.35], [2.36, 4.1, 9.41], [6.06, 10.68, 2.55], [8.83, 2.5, 11.76], [4.01, 8.96, 7.71], [5.01, 7.92, 3.12], [4.78, 3.99, 5.65], [2.61, 0.52, 3.31], [7.47, 3.21, 4.39], [7.87, 5.09, 10.54], [7.56, 0.1, 5.13], [5.86, 1.55, 6.87], [9.96, 5.23, 7.9], [10.19, 5.4, 0.71], [0.34, 7.69, 11.25], [11.18, 4.16, 10.39], [7.49, 1.43, 2.17], [2.48, 3.17, 4.25], [1.13, 0.27, 0.95], [7.42, 9.92, 9.97], [8.53, 2.74, 6.81], [5.01, 10.7, 5.17], [1.09, 8.16, 4.03], [10.86, 8.07, 8.26], [1.17, 5.18, 0.24], [6.73, 2.67, 9.54], [11.25, 6.64, 5.65], [3.72, 4.56, 11.76], [3.65, 11.71, 7.86], [7.35, 8.96, 4.53], [5.56, 7.39, 6.26], [1.29, 4.55, 6.46], [9.1, 9.81, 6.66], [10.07, 8.86, 3.65], [0.66, 6.09, 8.85], [1.49, 9.56, 8.91], [5.13, 4.07, 2.78], [0.31, 9.49, 1.75], [5.63, 6.18, 0.67], [10.73, 3.51, 5.1], [3.1, 9.9, 2.64], [1.86, 0.14, 10.15], [8.41, 0.56, 8.6], [3.11, 6.0, 4.67], [11.67, 2.62, 7.96], [5.77, 7.42, 9.58], [2.23, 10.59, 5.74], [5.24, 1.42, 3.68], [1.71, 7.67, 6.8], [5.31, 9.01, 0.36], [10.25, 0.54, 6.5], [9.58, 6.03, 3.39], [8.16, 7.52, 8.48], [11.53, 2.88, 1.03], [8.4, 9.98, 0.86], [11.71, 9.82, 6.13]]}}, "density": {"method": "The volume that VASP's r²SCAN gave after the learned potential's quench.", "known_error": "Against 31 measured amorphous metals it was 3% high on average, and its root-mean-square error in a change was 9%.", "g_per_cm3": 14.5}, "resistivity": {"method": "Calculated by the Kubo–Greenwood formula, in r²SCAN without spin, by our plane-wave PAW DFT code, at 500 eV on a shifted 3×3×3 mesh. The formula's delta function is broadened to a half-width of 0.1 eV at 1/e of its height. The conductivity is averaged over the axes. The structure is VASP's relaxed one, with no thermal motion, so the temperature enters only by the Fermi function. Spin–orbit coupling, localisation beyond the cell, and a real sample's impurities, voids and surfaces are left out.", "known_error": "It narrowly missed our bar on 93 measured amorphous metals with under 40% of Mn, Fe and Co. It was about 10% low on average, and the root-mean-square error of the logarithm was 26% (32% among films), against 53% for one constant. By a split made afterwards, the 71 that are based on transition metals give 21% against 28%, with 83% of clearly different pairs in the right order, where our bar is 85%. All ten that measure over 300 µΩ cm came out at 0.4 to 0.7 of that. Only one of the 93 held nitrogen, and none was a boride or phosphide of an early transition metal.", "cautions": ["Some of these results are doubtful; see the notes after them."], "at_300_k_microohm_cm": 168.0, "at_other_broadenings_microohm_cm": {"0.05 eV": 175.0, "0.2 eV": 162.0, "0.4 eV": 153.0}, "notes_on_the_results": {"cautions": ["In this cell, the program found no broadening at which the conductivity is level at 300 K.", "Among the checked alloys that were calculated at 100 to 200 µΩ cm, one constant did as well as this method (22%), so a small difference from another such alloy may not be real."]}}, "density_of_states": {"method": "Our sums over the same levels, in r²SCAN without spin, by our plane-wave PAW DFT code, each broadened by exp(−x²/s²) with s = 0.15 eV, and counting both spins.", "known_error": "It wasn't checked against measurements. A measured Sommerfeld coefficient is larger than the bare one, by the electrons' coupling to vibrations and spins.", "at_the_fermi_level_per_ev_and_atom": 0.72}, "run_times": ["r²SCAN ground state and Kubo–Greenwood sums in our DFT code (100 atoms): 358 s on 16 vCPUs (AMD EPYC)."]}